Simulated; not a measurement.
{"formula": "HgB4O7", "space_group": "Pmn2_1", "property": "electric field gradients and quadrupole couplings", "method": {"name": "r²SCAN", "program": "dft", "known_error": "These runs use's own PAW data, which differ from the ground state's."}, "notes": ["The gradients are for atoms at rest. Vzz is the tensor's principal value of largest size. A coupling is the size of eQVzz/h, for the isotope's tabulated quadrupole moment Q (Stone, IAEA, INDC(NDS)-0833, 2021). A site's number counts its element's sites in the structure's order.", "Spin–orbit coupling is left out, which can move the gradients at and beside Hg. In our tests it moved some heavy elements' by next to nothing, and Bi's in Bi₂Se₃ by over half.", "We haven't compared a gradient at Hg with measurement, so the known error doesn't cover it.", "The remaining notes are on the crystal's structure and ground state.", "The measured crystal that matches it was made under high pressure, and may be only metastable at normal pressure.", "A real form can lie above another if it is made at high pressure or temperature. DFT can also misrank two forms, as r²SCAN puts rutile above anatase, and hcp Co above bcc.", "The gap in r²SCAN is typically 20 to 30% too narrow, by our tests."], "caution": "Some of these results are doubtful; see the notes after them.", "structure": {"cell": {"a": 10.678, "b": 4.39, "c": 4.193}, "sites": [["Hg", "2a", 0, 0.1805, 0], ["B", "4b", 0.1204, 0.6734, 0.4933], ["B", "4b", 0.249, 0.8258, 0.9717], ["O", "2a", 0, 0.7742, 0.3846], ["O", "4b", 0.1343, 0.7287, 0.8321], ["O", "4b", 0.1398, 0.3535, 0.4192], ["O", "4b", 0.2227, 0.8646, 0.3283]], "relaxed_in": "r²SCAN", "starting_structure": "a measured one from the Crystallography Open Database"}, "values": {"sites": {"Hg": {"Vzz_1e21_V_per_m2": -7.6, "asymmetry": 0.42, "Vzz_axis": "at 81° to its shortest bond (to O)", "isotope": "201Hg", "quadrupole_coupling_size_MHz": 71.1, "highest_NQR_line_MHz": 36.6}, "B1": {"Vzz_1e21_V_per_m2": 0.85, "asymmetry": 0.29, "isotope": "11B", "quadrupole_coupling_size_MHz": 0.837, "highest_NQR_line_MHz": 0.424}, "B2": {"Vzz_1e21_V_per_m2": -0.82, "asymmetry": 0.73, "isotope": "11B", "quadrupole_coupling_size_MHz": 0.803, "highest_NQR_line_MHz": 0.435}, "O1": {"Vzz_1e21_V_per_m2": -10.2, "asymmetry": 0.88, "isotope": "17O", "quadrupole_coupling_size_MHz": 6.29, "highest_NQR_line_MHz": 1.69}, "O2": {"Vzz_1e21_V_per_m2": 8.0, "asymmetry": 0.38, "isotope": "17O", "quadrupole_coupling_size_MHz": 4.95, "highest_NQR_line_MHz": 1.44}, "O3": {"Vzz_1e21_V_per_m2": 7.9, "asymmetry": 0.88, "isotope": "17O", "quadrupole_coupling_size_MHz": 4.89, "highest_NQR_line_MHz": 1.32}, "O4": {"Vzz_1e21_V_per_m2": -12.0, "asymmetry": 0.14, "isotope": "17O", "quadrupole_coupling_size_MHz": 7.43, "highest_NQR_line_MHz": 2.22}}}, "ground_state": {"method": "r²SCAN", "program": "dft", "energy_above_hull_meV_per_atom": 34, "magnetic_order": "none"}, "notes_on_the_results": {"notes": ["Where the asymmetry is near 1, Vzz's sign and axis say little.", "The remaining notes are on the crystal's structure and ground state.", "The crystal lies 34 meV per atom above another structure of this formula, one from the Materials Project in space group Pbca."]}, "run_times": {"this_property": ["r²SCAN single point with electric field gradients (24 atoms, 196 k-points): 72 s on 4 vCPUs (Intel Xeon)."]}}